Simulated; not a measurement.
{"material": "monolayer SnO on Ti₃C₂Cl₂", "family": "contacts to monolayer semiconductors", "design": {"channel": "SnO", "contact": "Ti3C2Cl2", "face": null}, "system": "monolayer SnO on Ti₃C₂Cl₂", "channel": "SnO", "contact": "Ti₃C₂Cl₂", "contact_structure": "chlorine-ended MXene", "contact_face": "(0001)", "method": "One unstrained sheet on a slab of the contact, relaxed in r²SCAN+rVV10 by our DFT code, with 0.1 eV of Gaussian smearing, from a structure that the learned potential PET-MAD had chosen and relaxed. The free sheet's HSE06 band edges, with spin–orbit shifts from r²SCAN in VASP, are placed by the electrostatic potential at the sheet's innermost atoms. The values are the cells' weighted mean.", "check_against_measurements": {"summary": "Against published spectra of 18 monolayers on clean conductors (such as those of Bruix et al.), hole barriers were 0.20 eV off (root mean square, and 0.64 at worst), and the change from one channel to another 0.13 eV off, while three monolayer transistors' electron barriers (Xing et al. and Liu et al.) were 0.16 to 0.63 eV under the calculated ones. The change from one contact to another is much less sure: in those spectra it was 0.23 eV off, no better than predicting no change (0.20), and in devices, mostly of thicker flakes that were calculated as one sheet, it was 0.34 eV off against 0.42, a gain that rests on one laboratory's series, with only 5 of 14 large calculated changes measured at half their size or more. One more measured contact gave no result, as its relaxation didn't settle. A later comparison, with one spectrum each of MoSSe, WSSe, PtTe₂, phosphorene, arsenene and PbI₂ (such as that of Sakano et al.), was worse: their hole barriers were 0.38 eV off (0.73 for phosphorene), and a change of channel 0.41 eV, against 0.73 for predicting none. Beyond those, only the dichalcogenides of Mo and W, PtSe₂, InSe and GaSe were compared. The other properties, the metallic compounds and most of the other contacts weren't.", "properties": {"electron barrier": {"bar": "missed, with an error of 0.23 eV in a change of contact in spectra, against 0.20 for predicting no change, though it met the bar in devices and, over all the spectra, for a change of channel", "least_change_taken_as_resolved": "0.45 eV"}, "hole barrier": {"bar": "missed, with an error of 0.23 eV in a change of contact in spectra, against 0.20 for predicting no change, though it met the bar in devices and, over all the spectra, for a change of channel", "least_change_taken_as_resolved": "0.45 eV"}}, "failed": {"a barrier's change between two contacts, against spectra": "an error in a change of 0.23 eV, against a bar of 0.40 and 0.20 for predicting no change, though it beat that against devices"}}, "limits": "This is an ideal, clean and static contact to an undoped sheet, unlike a metal that is evaporated straight onto one. The free sheet's edges are moved rigidly, which leaves out the contact's screening of the gap and the mixing of their states. Barriers read from transistors can be far lower. Only pure Fe, Co and Ni have spin, and no charge density wave is looked for, though a contact's free top layer can relax into one. The sheet can shift one thin slab's work function by up to about 0.3 eV.", "definitions": "The electron barrier is the sheet's conduction edge less the Fermi level, and the hole barrier the Fermi level less its valence edge. The spacing is between the two facing planes of atoms. The work of separation parts the two without letting either relax.", "free_sheet": {"structure": "litharge type", "lattice_A": [3.755, 3.755], "ionisation_energy_eV": 6.131, "electron_affinity_eV": 2.143}, "values": {"electron_barrier_eV": 2.397, "hole_barrier_eV": 1.592, "work_function_of_slab_underside_eV": 4.53, "vacuum_level_change_on_adding_sheet_eV": 0.041, "rigid_work_of_separation_J_per_m2": 0.193, "spacing_between_outer_planes_A": 3.719}, "cells": [{"contact_thickness": "1 layer", "contact_strains": [0.0041, -0.0338], "area_A2": 42.3, "weight": 0.417, "values": {"electron_barrier_eV": 2.314, "hole_barrier_eV": 1.674, "work_function_of_slab_underside_eV": 4.43, "vacuum_level_change_on_adding_sheet_eV": 0.057, "rigid_work_of_separation_J_per_m2": 0.202, "spacing_between_outer_planes_A": 3.664}, "largest_force_eV_per_A": 0.006, "structure_from_learned_potential": {"cell_A": [[3.755, 3.755, 0.0], [-7.51, 3.755, 0.0], [0.0, 0.0, 28.19]], "symbols": ["Sn", "Sn", "O", "O", "Sn", "Sn", "O", "O", "Sn", "Sn", "O", "O", "Cl", "Cl", "Cl", "Cl", "Cl", "Ti", "Ti", "Ti", "Ti", "Ti", "C", "C", "C", "C", "C", "Ti", "Ti", "Ti", "Ti", "Ti", "C", "C", "C", "C", "C", "Ti", "Ti", "Ti", "Ti", "Ti", "Cl", "Cl", "Cl", "Cl", "Cl"], "positions_A": [[-6.345, 8.286, 21.188], [-4.468, 10.163, 18.828], [-6.341, 10.17, 20.018], [-4.474, 8.282, 20.012], [-2.582, 4.536, 21.19], [-0.706, 6.417, 18.831], [-2.59, 6.412, 20.01], [-0.709, 4.538, 20.01], [-2.594, 8.283, 21.19], [-0.717, 10.158, 18.832], [-2.598, 10.16, 20.016], [-0.712, 8.29, 20.027], [0.776, 3.028, 15.116], [0.024, 0.027, 15.115], [-1.483, 5.274, 15.112], [-2.234, 2.274, 15.114], [-4.484, 4.529, 15.119], [2.517, 2.517, 13.398], [-5.743, 3.269, 13.397], [0.263, 4.77, 13.395], [-0.488, 1.768, 13.397], [-2.742, 4.019, 13.396], [1.262, 1.261, 12.342], [-3.245, 5.766, 12.342], [-0.992, 3.513, 12.341], [2.013, 4.264, 12.342], [-3.997, 2.762, 12.341], [0.755, 3.01, 11.057], [0.004, 0.007, 11.058], [-1.498, 5.264, 11.057], [-2.249, 2.26, 11.057], [-4.502, 4.513, 11.057], [2.503, 2.503, 9.772], [-5.758, 3.254, 9.772], [0.25, 4.756, 9.772], [-0.501, 1.752, 9.772], [-2.754, 4.005, 9.772], [1.252, 1.252, 8.714], [-3.254, 5.758, 8.714], [-1.001, 3.504, 8.714], [2.003, 4.256, 8.714], [-4.005, 2.754, 8.714], [0.751, 3.004, 7.0], [0.0, 0.0, 7.0], [-1.502, 5.257, 7.0], [-2.253, 2.253, 7.0], [-4.506, 4.506, 7.0]]}, "structure_after_dft": {"cell_A": [[3.755, 3.755, 0.0], [-7.51, 3.755, 0.0], [0.0, 0.0, 28.19]], "symbols": ["Sn", "Sn", "O", "O", "Sn", "Sn", "O", "O", "Sn", "Sn", "O", "O", "Cl", "Cl", "Cl", "Cl", "Cl", "Ti", "Ti", "Ti", "Ti", "Ti", "C", "C", "C", "C", "C", "Ti", "Ti", "Ti", "Ti", "Ti", "C", "C", "C", "C", "C", "Ti", "Ti", "Ti", "Ti", "Ti", "Cl", "Cl", "Cl", "Cl", "Cl"], "positions_A": [[-6.357, 8.275, 21.112], [-4.479, 10.151, 18.763], [-6.308, 10.199, 19.969], [-4.526, 8.228, 19.908], [-2.565, 4.558, 21.111], [-0.686, 6.436, 18.762], [-2.6, 6.4, 19.874], [-0.676, 4.567, 19.904], [-2.636, 8.239, 21.111], [-0.761, 10.116, 18.762], [-2.65, 10.106, 19.967], [-0.722, 8.277, 19.998], [0.773, 3.023, 15.099], [0.022, 0.022, 15.1], [-1.487, 5.27, 15.098], [-2.237, 2.269, 15.098], [-4.487, 4.524, 15.098], [2.512, 2.511, 13.387], [-5.749, 3.262, 13.387], [0.259, 4.764, 13.386], [-0.492, 1.761, 13.387], [-2.746, 4.013, 13.386], [1.254, 1.252, 12.35], [-3.253, 5.758, 12.35], [-1.0, 3.504, 12.35], [2.004, 4.256, 12.35], [-4.004, 2.753, 12.35], [0.752, 3.005, 11.077], [0.001, 0.001, 11.077], [-1.501, 5.258, 11.077], [-2.251, 2.254, 11.077], [-4.505, 4.507, 11.076], [2.503, 2.503, 9.803], [-5.758, 3.254, 9.803], [0.25, 4.756, 9.803], [-0.501, 1.752, 9.803], [-2.754, 4.005, 9.803], [1.252, 1.252, 8.766], [-3.254, 5.758, 8.766], [-1.001, 3.504, 8.766], [2.003, 4.256, 8.766], [-4.005, 2.754, 8.766], [0.751, 3.004, 7.054], [0.0, 0.0, 7.054], [-1.502, 5.257, 7.054], [-2.253, 2.253, 7.054], [-4.506, 4.506, 7.054]]}}, {"contact_thickness": "1 layer", "contact_strains": [0.0215, -0.0003], "area_A2": 169.19, "weight": 0.583, "values": {"electron_barrier_eV": 2.456, "hole_barrier_eV": 1.533, "work_function_of_slab_underside_eV": 4.601, "vacuum_level_change_on_adding_sheet_eV": 0.03, "rigid_work_of_separation_J_per_m2": 0.187, "spacing_between_outer_planes_A": 3.758}, "largest_force_eV_per_A": 0.016, "structure_from_learned_potential": {"cell_A": [[3.755, 7.51, 0.0], [-18.774, 7.51, 0.0], [0.0, 0.0, 28.091]], "symbols": ["Sn", "Sn", "O", "O", "Sn", "Sn", "O", "O", "Sn", "Sn", "O", "O", "Sn", "Sn", "O", "O", "Sn", "Sn", "O", "O", "Sn", "Sn", "O", "O", "Sn", "Sn", "O", "O", "Sn", "Sn", "O", "O", "Sn", "Sn", "O", "O", "Sn", "Sn", "O", "O", "Sn", "Sn", "O", "O", "Sn", "Sn", "O", "O", "Cl", "Cl", "Cl", "Cl", "Cl", "Cl", "Cl", "Cl", "Cl", "Cl", "Cl", "Cl", "Cl", "Cl", "Cl", "Cl", "Cl", "Cl", "Cl", "Ti", "Ti", "Ti", "Ti", "Ti", "Ti", "Ti", "Ti", "Ti", "Ti", "Ti", "Ti", "Ti", "Ti", "Ti", "Ti", "Ti", "Ti", "Ti", "C", "C", "C", "C", "C", "C", "C", "C", "C", "C", "C", "C", "C", "C", "C", "C", "C", "C", "C", "Ti", "Ti", "Ti", "Ti", "Ti", "Ti", "Ti", "Ti", "Ti", "Ti", "Ti", "Ti", "Ti", "Ti", "Ti", "Ti", "Ti", "Ti", "Ti", "C", "C", "C", "C", "C", "C", "C", "C", "C", "C", "C", "C", "C", "C", "C", "C", "C", "C", "C", "Ti", "Ti", "Ti", "Ti", "Ti", "Ti", "Ti", "Ti", "Ti", "Ti", "Ti", "Ti", "Ti", "Ti", "Ti", "Ti", "Ti", "Ti", "Ti", "Cl", "Cl", "Cl", "Cl", "Cl", "Cl", "Cl", "Cl", "Cl", "Cl", "Cl", "Cl", "Cl", "Cl", "Cl", "Cl", "Cl", "Cl", "Cl"], "positions_A": [[-19.913, 15.001, 21.088], [-18.042, 16.879, 18.732], [-19.916, 16.882, 19.917], [-18.038, 15.002, 19.914], [-19.912, 18.758, 21.091], [-18.04, 20.64, 18.729], [-19.914, 20.639, 19.92], [-18.039, 18.761, 19.914], [-16.157, 15.002, 21.085], [-14.28, 16.878, 18.725], [-16.162, 16.882, 19.911], [-14.282, 15.005, 19.912], [-16.159, 18.757, 21.085], [-14.282, 20.63, 18.729], [-16.162, 20.636, 19.912], [-14.282, 18.757, 19.914], [-12.404, 11.25, 21.081], [-10.526, 13.126, 18.721], [-12.405, 13.128, 19.906], [-10.526, 11.252, 19.91], [-12.401, 15.003, 21.082], [-10.527, 16.882, 18.721], [-12.404, 16.882, 19.909], [-10.527, 15.006, 19.908], [-12.401, 18.757, 21.084], [-10.526, 20.638, 18.722], [-12.405, 20.636, 19.912], [-10.527, 18.761, 19.909], [-8.647, 11.252, 21.083], [-6.768, 13.136, 18.726], [-8.65, 13.13, 19.91], [-6.77, 11.256, 19.912], [-8.649, 15.007, 21.082], [-6.77, 16.886, 18.723], [-8.651, 16.885, 19.906], [-6.771, 15.01, 19.912], [-4.892, 7.497, 21.091], [-3.016, 9.373, 18.728], [-4.893, 9.376, 19.917], [-3.018, 7.497, 19.916], [-4.892, 11.254, 21.087], [-3.01, 13.128, 18.731], [-4.892, 13.132, 19.911], [-3.015, 11.252, 19.916], [-4.891, 15.008, 21.085], [-3.009, 16.887, 18.73], [-4.892, 16.885, 19.91], [-3.014, 15.008, 19.915], [0.796, 6.341, 14.969], [0.398, 3.176, 14.975], [0.003, 0.009, 14.983], [-1.77, 8.304, 14.984], [-2.161, 5.144, 14.973], [-2.56, 1.986, 14.963], [-4.346, 10.286, 14.98], [-4.74, 7.124, 14.992], [-5.13, 3.958, 14.992], [-7.312, 9.094, 14.964], [-7.709, 5.936, 14.973], [-9.874, 11.074, 14.983], [-10.27, 7.907, 14.977], [-10.669, 4.742, 14.971], [-12.444, 13.051, 14.984], [-12.836, 9.89, 14.981], [-13.231, 6.729, 14.985], [-15.414, 11.864, 14.986], [-15.807, 8.702, 14.982], [2.638, 6.064, 13.281], [-16.532, 10.412, 13.282], [-16.928, 7.249, 13.283], [0.068, 8.04, 13.277], [-0.326, 4.879, 13.277], [-0.721, 1.716, 13.278], [-6.255, 2.506, 13.284], [-2.896, 6.854, 13.283], [-3.29, 3.692, 13.279], [-5.466, 8.83, 13.281], [-5.861, 5.668, 13.285], [-8.036, 10.805, 13.276], [-8.432, 7.643, 13.276], [-8.827, 4.482, 13.278], [-10.603, 12.783, 13.284], [-10.998, 9.62, 13.282], [-11.394, 6.457, 13.28], [-13.568, 11.598, 13.284], [-13.963, 8.436, 13.284], [1.519, 4.613, 12.254], [-17.651, 8.96, 12.255], [-14.292, 13.308, 12.256], [-1.053, 6.589, 12.253], [-1.447, 3.427, 12.252], [1.914, 7.774, 12.252], [-3.621, 8.566, 12.258], [-4.017, 5.404, 12.257], [-4.413, 2.242, 12.254], [-6.585, 7.378, 12.255], [-6.979, 4.217, 12.257], [-9.157, 9.355, 12.252], [-9.551, 6.192, 12.252], [-6.19, 10.54, 12.252], [-11.724, 11.332, 12.257], [-12.119, 8.171, 12.256], [-12.516, 5.008, 12.254], [-14.688, 10.146, 12.257], [-15.083, 6.984, 12.257], [0.791, 6.326, 10.986], [0.396, 3.164, 10.987], [0.001, 0.002, 10.988], [-1.779, 8.303, 10.988], [-2.174, 5.141, 10.987], [-2.569, 1.979, 10.986], [-4.347, 10.278, 10.988], [-4.743, 7.117, 10.989], [-5.139, 3.955, 10.988], [-7.312, 9.092, 10.986], [-7.706, 5.93, 10.987], [-9.882, 11.07, 10.988], [-10.277, 7.907, 10.987], [-10.672, 4.745, 10.986], [-12.45, 13.045, 10.989], [-12.846, 9.884, 10.989], [-13.241, 6.722, 10.988], [-15.414, 11.86, 10.988], [-15.809, 8.698, 10.989], [2.635, 6.06, 9.721], [-16.535, 10.408, 9.721], [-16.93, 7.246, 9.721], [0.066, 8.037, 9.721], [-0.329, 4.875, 9.721], [-0.725, 1.713, 9.721], [-6.258, 2.503, 9.721], [-2.898, 6.851, 9.721], [-3.294, 3.689, 9.721], [-5.468, 8.827, 9.721], [-5.863, 5.665, 9.721], [-8.037, 10.804, 9.721], [-8.432, 7.642, 9.721], [-8.827, 4.48, 9.721], [-10.606, 12.78, 9.721], [-11.001, 9.618, 9.721], [-11.396, 6.456, 9.721], [-13.57, 11.594, 9.721], [-13.966, 8.432, 9.721], [1.515, 4.611, 8.689], [-17.654, 8.959, 8.689], [-14.295, 13.307, 8.689], [-1.054, 6.588, 8.689], [-1.449, 3.426, 8.689], [1.91, 7.773, 8.689], [-3.623, 8.564, 8.689], [-4.018, 5.402, 8.689], [-4.414, 2.24, 8.689], [-6.588, 7.378, 8.689], [-6.983, 4.216, 8.689], [-9.157, 9.354, 8.689], [-9.552, 6.192, 8.689], [-6.192, 10.54, 8.689], [-11.726, 11.33, 8.689], [-12.121, 8.168, 8.689], [-12.516, 5.006, 8.689], [-14.69, 10.145, 8.689], [-15.085, 6.983, 8.689], [0.79, 6.324, 7.0], [0.395, 3.162, 7.0], [0.0, 0.0, 7.0], [-1.779, 8.3, 7.0], [-2.174, 5.138, 7.0], [-2.569, 1.976, 7.0], [-4.348, 10.276, 7.0], [-4.743, 7.114, 7.0], [-5.138, 3.952, 7.0], [-7.312, 9.091, 7.0], [-7.707, 5.929, 7.0], [-9.881, 11.067, 7.0], [-10.276, 7.905, 7.0], [-10.672, 4.743, 7.0], [-12.45, 13.043, 7.0], [-12.846, 9.881, 7.0], [-13.241, 6.719, 7.0], [-15.415, 11.858, 7.0], [-15.81, 8.696, 7.0]]}, "structure_after_dft": {"cell_A": [[3.755, 7.51, 0.0], [-18.774, 7.51, 0.0], [0.0, 0.0, 28.091]], "symbols": ["Sn", "Sn", "O", "O", "Sn", "Sn", "O", "O", "Sn", "Sn", "O", "O", "Sn", "Sn", "O", "O", "Sn", "Sn", "O", "O", "Sn", "Sn", "O", "O", "Sn", "Sn", "O", "O", "Sn", "Sn", "O", "O", "Sn", "Sn", "O", "O", "Sn", "Sn", "O", "O", "Sn", "Sn", "O", "O", "Sn", "Sn", "O", "O", "Cl", "Cl", "Cl", "Cl", "Cl", "Cl", "Cl", "Cl", "Cl", "Cl", "Cl", "Cl", "Cl", "Cl", "Cl", "Cl", "Cl", "Cl", "Cl", "Ti", "Ti", "Ti", "Ti", "Ti", "Ti", "Ti", "Ti", "Ti", "Ti", "Ti", "Ti", "Ti", "Ti", "Ti", "Ti", "Ti", "Ti", "Ti", "C", "C", "C", "C", "C", "C", "C", "C", "C", "C", "C", "C", "C", "C", "C", "C", "C", "C", "C", "Ti", "Ti", "Ti", "Ti", "Ti", "Ti", "Ti", "Ti", "Ti", "Ti", "Ti", "Ti", "Ti", "Ti", "Ti", "Ti", "Ti", "Ti", "Ti", "C", "C", "C", "C", "C", "C", "C", "C", "C", "C", "C", "C", "C", "C", "C", "C", "C", "C", "C", "Ti", "Ti", "Ti", "Ti", "Ti", "Ti", "Ti", "Ti", "Ti", "Ti", "Ti", "Ti", "Ti", "Ti", "Ti", "Ti", "Ti", "Ti", "Ti", "Cl", "Cl", "Cl", "Cl", "Cl", "Cl", "Cl", "Cl", "Cl", "Cl", "Cl", "Cl", "Cl", "Cl", "Cl", "Cl", "Cl", "Cl", "Cl"], "positions_A": [[-19.922, 14.99, 21.088], [-18.059, 16.87, 18.736], [-19.922, 16.873, 19.926], [-18.051, 14.987, 19.904], [-19.917, 18.757, 21.094], [-18.051, 20.634, 18.738], [-19.912, 20.64, 19.93], [-18.05, 18.749, 19.907], [-16.163, 14.987, 21.063], [-14.3, 16.874, 18.707], [-16.174, 16.868, 19.893], [-14.292, 14.996, 19.876], [-16.168, 18.741, 21.076], [-14.302, 20.622, 18.725], [-16.174, 20.622, 19.909], [-14.294, 18.744, 19.896], [-12.41, 11.248, 21.032], [-10.526, 13.123, 18.684], [-12.41, 13.123, 19.853], [-10.525, 11.252, 19.867], [-12.405, 14.995, 21.036], [-10.534, 16.878, 18.683], [-12.41, 16.873, 19.864], [-10.53, 15.0, 19.857], [-12.402, 18.744, 21.049], [-10.541, 20.634, 18.691], [-12.413, 20.625, 19.879], [-10.533, 18.754, 19.859], [-8.649, 11.263, 21.047], [-6.753, 13.141, 18.71], [-8.646, 13.134, 19.861], [-6.758, 11.268, 19.892], [-8.655, 15.011, 21.038], [-6.763, 16.886, 18.694], [-8.652, 16.882, 19.854], [-6.764, 15.016, 19.882], [-4.892, 7.507, 21.089], [-3.011, 9.374, 18.735], [-4.882, 9.386, 19.914], [-3.021, 7.494, 19.908], [-4.886, 11.27, 21.076], [-2.994, 13.134, 18.73], [-4.878, 13.144, 19.892], [-3.008, 11.257, 19.904], [-4.887, 15.024, 21.06], [-2.991, 16.896, 18.723], [-4.883, 16.895, 19.874], [-3.001, 15.02, 19.897], [0.795, 6.335, 14.942], [0.397, 3.172, 14.952], [0.0, 0.006, 14.959], [-1.771, 8.301, 14.961], [-2.164, 5.139, 14.949], [-2.561, 1.982, 14.94], [-4.349, 10.283, 14.96], [-4.742, 7.119, 14.968], [-5.134, 3.955, 14.968], [-7.315, 9.091, 14.941], [-7.711, 5.934, 14.948], [-9.875, 11.071, 14.959], [-10.272, 7.904, 14.954], [-10.671, 4.74, 14.944], [-12.446, 13.047, 14.96], [-12.838, 9.887, 14.959], [-13.233, 6.726, 14.959], [-15.415, 11.86, 14.961], [-15.809, 8.698, 14.96], [2.633, 6.062, 13.266], [-16.537, 10.409, 13.268], [-16.932, 7.247, 13.269], [0.065, 8.038, 13.262], [-0.33, 4.876, 13.262], [-0.726, 1.714, 13.263], [-6.26, 2.503, 13.272], [-2.9, 6.851, 13.269], [-3.295, 3.689, 13.265], [-5.47, 8.827, 13.267], [-5.865, 5.665, 13.271], [-8.04, 10.802, 13.262], [-8.436, 7.64, 13.261], [-8.83, 4.479, 13.264], [-10.607, 12.78, 13.269], [-11.002, 9.617, 13.268], [-11.398, 6.455, 13.265], [-13.571, 11.595, 13.27], [-13.967, 8.432, 13.27], [1.513, 4.608, 12.252], [-17.657, 8.955, 12.254], [-14.298, 13.303, 12.255], [-1.06, 6.585, 12.251], [-1.454, 3.422, 12.25], [1.907, 7.77, 12.25], [-3.626, 8.56, 12.257], [-4.023, 5.4, 12.256], [-4.42, 2.238, 12.254], [-6.591, 7.373, 12.253], [-6.986, 4.212, 12.256], [-9.163, 9.35, 12.25], [-9.558, 6.187, 12.25], [-6.197, 10.534, 12.251], [-11.73, 11.328, 12.255], [-12.126, 8.166, 12.254], [-12.522, 5.003, 12.252], [-14.694, 10.142, 12.256], [-15.089, 6.98, 12.256], [0.789, 6.323, 10.989], [0.394, 3.161, 10.99], [-0.001, -0.002, 10.991], [-1.781, 8.3, 10.992], [-2.176, 5.138, 10.991], [-2.571, 1.975, 10.99], [-4.349, 10.274, 10.992], [-4.744, 7.113, 10.993], [-5.141, 3.951, 10.993], [-7.314, 9.088, 10.99], [-7.708, 5.926, 10.991], [-9.884, 11.066, 10.991], [-10.279, 7.904, 10.99], [-10.674, 4.741, 10.99], [-12.452, 13.042, 10.993], [-12.848, 9.88, 10.992], [-13.243, 6.718, 10.992], [-15.416, 11.856, 10.992], [-15.811, 8.694, 10.992], [2.635, 6.06, 9.729], [-16.535, 10.408, 9.729], [-16.93, 7.246, 9.729], [0.066, 8.037, 9.729], [-0.329, 4.875, 9.729], [-0.725, 1.713, 9.729], [-6.258, 2.503, 9.729], [-2.898, 6.851, 9.729], [-3.294, 3.689, 9.729], [-5.468, 8.827, 9.729], [-5.863, 5.665, 9.729], [-8.037, 10.804, 9.729], [-8.432, 7.642, 9.729], [-8.827, 4.48, 9.729], [-10.606, 12.78, 9.729], [-11.001, 9.618, 9.729], [-11.396, 6.456, 9.729], [-13.57, 11.594, 9.729], [-13.966, 8.432, 9.729], [1.515, 4.611, 8.716], [-17.654, 8.959, 8.716], [-14.295, 13.307, 8.716], [-1.054, 6.588, 8.716], [-1.449, 3.426, 8.716], [1.91, 7.773, 8.716], [-3.623, 8.564, 8.716], [-4.018, 5.402, 8.716], [-4.414, 2.24, 8.716], [-6.588, 7.378, 8.716], [-6.983, 4.216, 8.716], [-9.157, 9.354, 8.716], [-9.552, 6.192, 8.716], [-6.192, 10.54, 8.716], [-11.726, 11.33, 8.716], [-12.121, 8.168, 8.716], [-12.516, 5.006, 8.716], [-14.69, 10.145, 8.716], [-15.085, 6.983, 8.716], [0.79, 6.324, 7.027], [0.395, 3.162, 7.027], [0.0, 0.0, 7.027], [-1.779, 8.3, 7.027], [-2.174, 5.138, 7.027], [-2.569, 1.976, 7.027], [-4.348, 10.276, 7.027], [-4.743, 7.114, 7.027], [-5.138, 3.952, 7.027], [-7.312, 9.091, 7.027], [-7.707, 5.929, 7.027], [-9.881, 11.067, 7.027], [-10.276, 7.905, 7.027], [-10.672, 4.743, 7.027], [-12.45, 13.043, 7.027], [-12.846, 9.881, 7.027], [-13.241, 6.719, 7.027], [-15.415, 11.858, 7.027], [-15.81, 8.696, 7.027]]}}], "run_times": ["starting structure from the learned potential PET-MAD, 2 runs (47 to 181 atoms): 28 to 63 s each on 16 vCPUs (AMD EPYC).", "r²SCAN+rVV10 relaxation in our DFT code (47 atoms): 258 s on 16 vCPUs (Intel Xeon).", "r²SCAN+rVV10 single point in our DFT code (47 atoms): 82 s on 16 vCPUs (AMD EPYC).", "r²SCAN+rVV10 single points on the whole and its two parts in our DFT code (47 atoms): 55 s on 16 vCPUs (AMD EPYC).", "r²SCAN+rVV10 relaxation in our DFT code (181 atoms): 490 s on 60 vCPUs (AMD EPYC).", "r²SCAN+rVV10 single point in our DFT code (181 atoms): 286 s on 60 vCPUs (Intel Xeon).", "r²SCAN+rVV10 single points on the whole and its two parts in our DFT code (181 atoms): 231 s on 60 vCPUs (AMD EPYC)."]}